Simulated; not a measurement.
{"formula": "NbPt12Zn3", "space_group": "P4/mmm", "property": "relaxed structure and formation energy", "method": {"name": "r²SCAN", "program": "our DFT code", "known_error": "On alloys and other crystals with few anions or none in our tests, it missed measured formation enthalpies by 0.05 eV per atom and volumes by 1.5% on average. Its competing phases and elements may have used any of our builds. Put on one zero, their energies agreed within 0.13 meV per atom in nine of ten, but about one magnetic run in fifty ended in another state."}, "notes": ["A learned potential took the relaxation's first steps, and DFT finished it. No distortion of lower symmetry was looked for, except any that an order of spins or orbitals brings, so the crystal may be unstable against one.", "The values with spin–orbit coupling rest on a further run, with no atom moved. All the others leave it out. In our tests on six compounds, our DFT code and VASP differed by 0.01 eV per atom on average in the coupling's effect on the formation energy.", "The hull is built from a list of measured and predicted phases of these elements, in the same method. Most of those were relaxed by a learned potential and then loosely by DFT, which in a few left the potential's cell as it was.", "In our tests the cohesive energies of 22 transition metals missed by 0.4 eV per atom on average, and a compound carries its elements' errors in proportion.", "The states at the Fermi level are averaged over about 0.1 eV.", "A label such as Pt1 counts that element's sites, in the structure's order.", "The formation energy is relative to bcc Nb, fcc Pt and hcp Zn.", "Our list of phases has no other structure of this formula, so none was compared."], "structure": {"cell": {"a": 3.922, "c": 15.591}, "sites": [["Nb", "1a", 0, 0, 0], ["Pt", "1c", 0.5, 0.5, 0], ["Pt", "1d", 0.5, 0.5, 0.5], ["Pt", "2h", 0.5, 0.5, 0.251], ["Pt", "4i", 0, 0.5, 0.1253], ["Pt", "4i", 0, 0.5, 0.3761], ["Zn", "1b", 0, 0, 0.5], ["Zn", "2g", 0, 0, 0.2556]], "relaxed_in": "r²SCAN", "before_relaxation": {"source": "a guess, made by putting other elements into another crystal's structure, and relaxing or resizing it with learned potentials", "space_group": "P4/mmm", "cell": {"a": 3.925, "c": 15.617}, "sites": [["Nb", "1a", 0, 0, 0], ["Pt", "1c", 0.5, 0.5, 0], ["Pt", "1d", 0.5, 0.5, 0.5], ["Pt", "2h", 0.5, 0.5, 0.2507], ["Pt", "4i", 0, 0.5, 0.1253], ["Pt", "4i", 0, 0.5, 0.3766], ["Zn", "1b", 0, 0, 0.5], ["Zn", "2g", 0, 0, 0.2569]]}}, "values": {"formation_energy_eV_per_atom": -0.486, "energy_above_hull_meV_per_atom": 2, "cohesive_energy_eV_per_atom": 5.42, "band_gap_eV": 0.0, "states_at_fermi_level_per_eV_per_atom": 0.7, "unenhanced_sommerfeld_coefficient_mJ_per_K2_per_mol_of_atoms": 1.65, "density_g_per_cm3": 18.21, "volume_Å3_per_atom": 14.99, "magnetic_order": "none", "formation_energy_with_spin_orbit_eV_per_atom": -0.46, "band_gap_with_spin_orbit_eV": 0.0, "states_at_fermi_level_with_spin_orbit_per_eV_per_atom": 0.73, "dimensions_of_bonding": 3, "is_polar": false, "nearest_neighbours_Å": {"Pt–Zn": 2.72, "Pt–Pt": 2.75, "Nb–Pt": 2.77}, "neighbours": {"Nb": "12 Pt at 2.77 Å [cuboctahedron]", "Pt1": "8 Pt at 2.77 Å and 4 Nb at 2.77 Å [cuboctahedron]", "Pt2 and Pt3": "8 Pt at 2.75 to 2.77 Å and 4 Zn at 2.77 Å [cuboctahedron]", "Pt4": "2 Nb at 2.77 Å, 8 Pt at 2.77 Å and 2 Zn at 2.82 Å [cuboctahedron]", "Pt5": "4 Zn (2 at 2.72 and 2 at 2.75 Å) and 8 Pt (2 at 2.75 and 6 at 2.77 Å) [cuboctahedron]", "Zn1 and Zn2": "12 Pt at 2.72 to 2.82 Å [cuboctahedron]"}, "shortest_distances_of_other_pairs_Å": {"Zn–Zn": 3.81, "Nb–Nb": 3.92, "Nb–Zn": 3.98}, "lowest_mixture_of_other_formulas": [{"formula": "NbPt9Zn2", "space_group": "P4/mmm", "share_of_atoms": 0.75, "formation_energy_eV_per_atom": -0.529, "structure_is_from": "Alexandria"}, {"formula": "Pt3Zn", "space_group": "Pm-3m", "share_of_atoms": 0.25, "formation_energy_eV_per_atom": -0.364, "structure_is_from": "the Materials Project"}], "energy_above_that_mixture_meV_per_atom": 2}, "notes_on_the_results": {"notes": ["The relaxed crystal is itself among the listed phases, one built by analogy with a form of Mg₃NbPt₁₂.", "No lower state came from starting with parallel or opposed spins."]}, "run_times": {"relaxation_and_ground_state": ["The learned potential PET-MAD, first guess at the structure, which DFT may not use (16 atoms): 10 s on 4 vCPUs (Intel Xeon).", "Our DFT code, r²SCAN single point, 2 runs (16 atoms): 14 s (243 k-points, light settings) and 20 s (32 k-points, spin-polarised) on 4 vCPUs.", "Our DFT code, r²SCAN single point, 13 runs (16 atoms): from 9 s to 34 s (both of those: 243 k-points, spin-polarised, light settings) on 16 vCPUs, summing to 4.2 min.", "Our DFT code, r²SCAN relaxation (16 atoms, 196 k-points, 5 steps): 16 s on 16 vCPUs (AMD EPYC).", "Our DFT code, r²SCAN single point with band energies (16 atoms, 196 k-points, bands at 111 k-points): 18 s on 16 vCPUs (Intel Xeon).", "Our DFT code, r²SCAN single point with density of states (16 atoms, 98 k-points, 784-point k-mesh for the density of states): 20 s on 16 vCPUs (Intel Xeon).", "Our DFT code, r²SCAN+SOC single point with density of states (16 atoms, 98 k-points, 784-point k-mesh for the density of states): 65 s on 16 vCPUs (Intel Xeon).", "Together these used 1.7 vCPU-hours."]}}